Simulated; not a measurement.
{"formula": "LuPtSi", "space_group": "Pnma", "property": "optical response and colour of a metal", "method": {"name": "r²SCAN", "program": "dft", "known_error": "In our tests on 21 metals, its reflectance near 633 nm missed the measured one by 4 percentage points in the median, but by 19 to 28 in copper, TiN and AuAl₂, and in an earlier test by 38 in VN."}, "notes": ["The spectrum is that of independent particles, without local fields or spin–orbit coupling. The free electrons' damping isn't calculated, but taken as 0.1 eV. The transitions between bands are smeared by 0.1 eV, and their lifetimes, which would smooth peaks and dips, are left out.", "A reflectance is a flat surface's at normal incidence, and the colour is that of its mirror reflection in daylight. They and ε are means over polarisations. The film is free-standing and has that mean ε, and the sunlight is AM1.5G. The sphere is far smaller than the wavelength, and a value for a range is a mean over photon energy.", "The lowest plasmon is taken as the first energy at which ε₁ rises through zero with an ε₂ under 2, or under 5 if that zero is sharp. The strongest peak of energy loss can lie far higher. Over 8 eV ε₁ often grazes zero, so the plasmon can be many eV wide, and another zero could have counted. Its energy hasn't been tested against measurement."], "structure": {"cell": {"a": 6.833, "b": 4.216, "c": 7.379}, "sites": [["Lu", "4c", 0.0027, 0.25, 0.2012], ["Pt", "4c", 0.2991, 0.25, 0.9155], ["Si", "4c", 0.1884, 0.25, 0.5899]], "relaxed_in": "r²SCAN", "starting_structure": "a calculated one from the Materials Project"}, "values": {"unscreened_plasma_energy_of_free_electrons_eV": 4.28, "least_unscreened_plasma_energy_over_polarisations_eV": 3.51, "polarisation_of_plasmon_and_onset": "along b", "lowest_plasmon_eV": 17.25, "interband_onset_eV": null, "reflectance_percent": {"450 nm": 40, "550 nm": 45, "633 nm": 43, "650 nm": 43}, "permittivity_at_633_nm": {"ε1": 2.8, "ε2": 14}, "interband_ε2": {"0.5 eV": 33, "0.75 eV": 22, "1 eV": 19, "1.25 eV": 16, "1.5 eV": 20, "2 eV": 14, "3 eV": 11, "5 eV": 9.1}, "colour_CIELAB": {"L*": 72, "a*": -2, "b*": 4, "C*": 5}, "sunlight_absorbed_by_an_opaque_piece_percent": 48, "daylight_through_a_10_nm_film_percent": 33, "width_of_hyperbolic_range_eV": 0.0, "absorption_of_a_small_sphere_in_water_um2_per_um3": {"400 to 700 nm": 17, "700 to 1350 nm": 7.7}, "mean_interband_ε2_from_800_to_2500_nm": 21}, "ground_state": {"method": "r²SCAN", "program": "dft", "energy_above_hull_meV_per_atom": 0, "magnetic_order": "none"}, "notes_on_the_results": {"notes": ["The free electrons' plasma energy is 4.28 eV (3.5 along a, 5.3 along b and 3.7 along c). The plasmon is given for light polarised along b, where the crystal conducts best. That polarisation's ε₁ first rises through zero at 1.81 eV, but with an ε₂ of 9.1 that is too damped to count as a plasmon. The lowest zero that is sharp, or has little loss, is the plasmon at 17.25 eV.", "For light polarised along b, the ε₂ of the transitions between bands is already over 1 at 0.3 eV, the lowest energy that is looked at, so no onset is given. A clear window, in which it stays under 1 just above the plasmon, is looked for only where the plasmon lies under 5 eV.", "At 633 nm, by axis, ε is 1.8 + 23i along a, 2.1 + 9.9i along b and 4.6 + 9.7i along c. Depending on the polarisation, it reflects 54% along a, 38% along b and 36% along c, a contrast of 19 points by the unrounded values.", "The absorption of a small sphere of it in water has no strong, clear peak between 0.5 and 5 eV, but rises to 44 μm² per μm³ by 5 eV. The sphere's plasmon needs ε₁ near −3.5 and a small ε₂.", "From 0.80 eV to 1.84 eV, ε₁ is negative for one polarisation and positive for another, and that is the widest of several such stretches. But to count as hyperbolic it has to be larger in size than ε₂ in both, and no such range is 0.05 eV wide. Within that stretch it comes nearest at 1.16 eV, where ε is 15 + 17i along a, −15 + 18i along b and −6.4 + 17i along c."]}, "run_times": {"this_property": ["r²SCAN single point with independent-particle optics (12 atoms, 300 k-points, 103 empty bands): 49 min on 4 vCPUs (AMD EPYC)."]}}